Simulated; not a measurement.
{"step": "CH3NCHO* → CH3NCO* + H*", "face": "Cu(111)", "about": "Part of a network of reactions for the thermal atomic layer deposition of Cu on itself. The slab was cut from the crystal at rev-vdW-DF2's lattice (a = 3.608 Å), and is 6.2 Å thick, with its lowest 50% of atoms held. In rev-vdW-DF2's tests of this slab with Cl, CO and an adatom, a finer k-mesh than the energies' moved an energy of adsorption by up to 0.02 eV (1.4%), a wider cell (where the site was the same) by 0.03 eV (2.2%), and more held layers by 0.04 eV (3.0%), where the percentages are of those energies' mean size.", "method": "Plane-wave PAW DFT in our DFT code. rev-vdW-DF2 made the structures and vibrations, from starts that learned potentials proposed, and r²SCAN+rVV10, optB88-vdW and RPBE are single points on those structures. optB88-vdW is close kin to rev-vdW-DF2, so their agreement shows little, and RPBE has no dispersion, so it binds large fragments too weakly. A star marks what is adsorbed. Each fragment is alone in its cell on a clean face, where a film that grows is crowded and rough. Energies are electronic, with no zero-point energy unless they say so. The slab is Cu64, with its lowest 32 atoms held, in a cell of 0.90 nm² by 25 Å, with a dipole correction. Its k-mesh is 2×2 shifted for structures and 4×4 shifted for energies, which are extrapolated from a Gaussian smearing of 0.2 eV. Each energy had a search for lower electronic states. rev-vdW-DF2's also tested for a magnet, and the other methods have spin only where it found one. Wavenumbers are with the slab held still, so by the reduced mass the stretch of a bond to one of its atoms is too low, by up to about half where that atom is much the lighter. Reactants and products are each at their lowest found, and apart, from runs that aren't among those timed here. Atoms count as bonded within 1.22 times the sum of their covalent radii plus 0.1 Å, and hollows of different stacking aren't told apart.", "search": "The learned potential PET-MAD began 18 scans and 40 guesses with the bonds half made, and refined the lowest, which it also tried at 24 other places. Another learned potential climbed from 32 copies of the lowest tops. DFT tried 3 of the lowest paths, and a lower one may exist. Moves between sites and conformers are taken to be faster than the step. One calculator jumped between all these structures, which is the likely cause of any warning on its trajectory's energy.", "known_errors": ["Against 15 barriers of small molecules on Ru, Rh, Ir and NiAl, derived from measurements (three are those of functionals that match molecular beams, one of them RPBE), the mean absolute error was 0.41 eV (46% of the mean size) in rev-vdW-DF2, 0.50 (55%) in r²SCAN+rVV10, 0.35 (39%) in optB88-vdW and 0.16 (18%) in RPBE. On average rev-vdW-DF2 put the 7 from the gas 0.56 eV (77%) too low, the 5 splittings on the surface 0.29 eV (31%) too low and the 3 recombinations 0.28 eV (22%) too high. In rev-vdW-DF2, 29 differences between them of over 0.2 eV (0.87 on average) were 58% off, and 86% had the right sign. So rev-vdW-DF2 missed our pass mark (0.2 eV and 25%, with differences under 50% off and 85% right in sign). RPBE met it. Trends between faces are barely tested. No measured case had a halogen, a precursor or a large ligand, or was on Mo or a silicide.", "A random 162 steps were searched again on PET-MAD alone, about three times as hard and from another seed. In rev-vdW-DF2 its top was over 0.1 eV lower (about 14% of a typical barrier) in 24, and that much higher in 11. Only 10 of the lower ones were converged saddles that lead to the products, and those were at most 0.5 eV lower.", "As a test of the program alone, VASP made r²SCAN+rVV10 single points on the same structures for 1099 steps of smaller fragments without spin. Its barriers differed from our DFT code's by a mean 0.004 eV (0.6% of their mean size), and by at most 0.03."], "outcome": "The top is a saddle that was converged on DFT's forces, with a negative curvature along its mode. DFT relaxations from its two sides gave the structures before and after it. Those could stop at 0.05 eV/Å, so either may be a shelf and no true minimum.", "top_above_the_reactants_eV": {"rev-vdW-DF2": 1.33, "r²SCAN+rVV10": 1.33, "optB88-vdW": 1.42, "RPBE": 1.4, "range": "0.09 eV, 7% of their mean size (0.09 eV without RPBE)"}, "reaction_energy_eV": {"rev-vdW-DF2": 0.86, "r²SCAN+rVV10": 0.81, "optB88-vdW": 0.94, "RPBE": 0.91, "range": "0.13 eV, 15% of their mean size (0.13 eV without RPBE)", "signs": "agree"}, "rates": {"about": "By transition-state theory, at kT/h over the highest in free energy of the top and the two sides, with no tunnelling, diffusion or count of equivalent paths. Where two fragments meet, a constant is per site, and is to be multiplied by both coverages. The adsorbate's atoms vibrate harmonically on a rigid slab, with imaginary modes and those under 50 cm⁻¹ raised to that, which understates the entropy of what is loosely bound.", "°C": [200, 300, 400], "forward": {"rev-vdW-DF2_zero_point_change_to_the_top_eV": -0.2, "rev-vdW-DF2_prefactor_over_the_top_at_300_°C_per_s": "8.3e+12", "log10_rate_constant_per_s": {"rev-vdW-DF2": [0.8, 3.0, 4.6], "r²SCAN+rVV10": [0.8, 3.0, 4.5], "optB88-vdW": [-0.2, 2.1, 3.8], "RPBE": [0.0, 2.4, 4.0], "range": [1.0, 0.9, 0.8], "range_without_RPBE": [1.0, 0.9, 0.8]}}, "backward": {"rev-vdW-DF2_zero_point_change_to_the_top_eV": -0.03, "rev-vdW-DF2_prefactor_over_the_top_at_300_°C_per_s": "8.4e+12", "log10_rate_constant_per_s": {"rev-vdW-DF2": [8.2, 9.1, 9.7], "r²SCAN+rVV10": [7.6, 8.6, 9.3], "optB88-vdW": [8.0, 8.9, 9.6], "RPBE": [8.0, 8.9, 9.6], "range": [0.6, 0.5, 0.4], "range_without_RPBE": [0.6, 0.5, 0.4]}}}, "in_rev-vdW-DF2": {"apart": {"CH3NCHO*": "N to 1 Cu; O to 1 Cu", "CH3NCO*": "N to 2 Cu; C to 1 Cu", "H*": "H to 3 Cu"}, "along_the_path": {"before": {"eV_against_the_top_on_the_structures_mesh": -0.66, "parting_C6–H7_Å": 1.14, "bonded": "N to 2 Cu"}, "top": {"eV_against_the_top_on_the_structures_mesh": 0.0, "parting_C6–H7_Å": 1.71, "bonded": "N to 2 Cu; C to 1 Cu; H to 2 Cu"}, "after": {"eV_against_the_top_on_the_structures_mesh": -0.32, "parting_C6–H7_Å": 2.62, "bonded": "N to 2 Cu; C to 1 Cu; H to 3 Cu"}}, "at_the_top": {"bonds_to_the_slab_Å": {"N5–Cu(s)": [2.05, 2.14], "C6–Cu(s)": [2.13], "H7–Cu(s)": [1.62, 1.79]}, "own_bonds_Å": {"C1–H2": 1.1, "C1–H3": 1.1, "C1–H4": 1.1, "C1–N5": 1.48, "N5–C6": 1.35, "C6–O8": 1.2}, "bader_charge_e": -0.6, "bader_charges_e": {"C1": 0.3, "H2": 0.03, "H3": 0.01, "H4": 0.03, "N5": -1.07, "C6": 1.3, "H7": -0.14, "O8": -1.07}, "work_function_eV": {"clean": 5.02, "with_it": 4.98}, "d_band_centre_of_the_bonded_atoms_when_clean_eV": -2.44, "largest_move_of_a_slab_atom_Å": 0.13, "wavenumbers_cm-1": "619i 79 94 105 147 206 212 231 273 553 676 721 894 1056 1074 1153 1351 1383 1415 1433 1734 2926 3002 3011", "structure_Å": "C1 0.00 0.00 2.87; H2 0.79 -0.20 3.62; H3 0.09 1.03 2.52; H4 -0.98 -0.14 3.35; N5 0.16 -0.91 1.71; C6 0.01 -2.22 2.00; H7 1.20 -3.06 1.12; O8 -0.32 -2.83 2.99; Cu(s) -1.21 -0.71 0.08; Cu(s) 1.36 -0.62 0.08; Cu(s) 0.01 -3.03 0.03; Cu(s) 2.60 -2.93 0.01"}}, "run_times": ["a search for a fragment's poses with the learned potential PET-MAD (72 atoms): 683 s on 16 vCPUs (Intel Xeon).", "a search for a step's saddles with the learned potential PET-MAD (72 atoms): 850 s on 16 vCPUs (Intel Xeon).", "rev-vdW-DF2 search for a saddle and its ends in our DFT code, with the learned potential PET-MAD choosing the steps, 2 runs (72 atoms): 542 to 547 s each on 16 vCPUs (AMD EPYC).", "rev-vdW-DF2 relaxation of a slab in our DFT code (64 atoms): 33 s on 16 vCPUs (AMD EPYC).", "rev-vdW-DF2 single point on a slab in our DFT code, with a search for lower electronic states, 3 runs (64 to 72 atoms): 22 to 982 s each on 16 vCPUs (AMD EPYC, Intel Xeon).", "r²SCAN+rVV10 single point on a slab in our DFT code, with a search for lower electronic states, 2 runs (64 to 72 atoms): 210 to 670 s each on 16 vCPUs (AMD EPYC, Intel Xeon).", "optB88-vdW single point on a slab in our DFT code, with a search for lower electronic states, 2 runs (64 to 72 atoms): 73 to 79 s each on 16 vCPUs (AMD EPYC, Intel Xeon).", "RPBE single point on a slab in our DFT code, with a search for lower electronic states, 2 runs (64 to 72 atoms): 50 to 170 s each on 16 vCPUs (AMD EPYC, Intel Xeon).", "searches for saddles and their ends with a learned potential, and not DFT (72 atoms): 14 s on one shared H100.", "rev-vdW-DF2 force constants of an adsorbate by finite differences in our DFT code, 2 runs (72 atoms): 288 to 1,033 s each on 16 vCPUs (AMD EPYC, Intel Xeon)."]}